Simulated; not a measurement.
{"formula": "CuGaF5", "space_group": "Immm", "property": "refractive index and optical absorption", "method": {"name": "r²SCAN by independent particles, moved to HSE06's gap, without excitons, local fields, phonons or spin–orbit coupling", "program": "dft", "known_error": "We have no test on magnets, and in our tests on 54 other crystals with direct gaps over 1.2 eV, it missed the refractive index measured below the gap by 3% on average."}, "notes": ["The onsets share the error of HSE06's gap. In our tests on 44 magnetic insulators of 3d metals, HSE06 missed the measured gap, mostly an edge of absorption, by 0.7 eV on average, and was usually too wide.", "The remaining notes are on the crystal's structure and ground state.", "r²SCAN can choose the wrong magnetic order, or give one to a crystal that really has none."], "caution": "Some of these results are doubtful; see the notes after them.", "structure": {"cell": {"a": 3.698, "b": 6.223, "c": 7.455}, "sites": [["Cu", "2a", 0, 0, 0], ["Ga", "2c", 0.5, 0.5, 0], ["F", "2d", 0.5, 0, 0.5], ["F", "4h", 0, 0.3009, 0.5], ["F", "4i", 0, 0, 0.2457]], "relaxed_in": "r²SCAN", "starting_structure": "a calculated one from the Alexandria database"}, "values": {"refractive_index_at_long_wavelengths": 1.46, "electronic_permittivity": 2.12, "refractive_index_at_589_nm": 1.47, "refractive_index_at_589_nm_by_polarisation": {"along a": 1.47, "along b": 1.45, "along c": 1.49}, "birefringence_at_long_wavelengths": 0.039, "birefringence_at_589_nm": 0.042, "abbe_number": 73, "onset_of_direct_absorption_at_1_per_μm_eV": 4.81, "onset_above_band_gap_eV": 0.09, "onset_of_direct_absorption_at_10_per_μm_eV": 6.1, "direct_absorption_at_589_nm_per_μm": 0, "efficiency_of_an_ideal_solar_cell_0.5_μm_thick_by_direct_absorption_percent": 0.0}, "ground_state": {"method": "r²SCAN", "program": "dft", "energy_above_hull_meV_per_atom": 62, "magnetic_order": "antiferromagnetic"}, "notes_on_the_results": {"notes": ["Every transition is moved up by 3.26 eV, which makes the least direct gap 4.73 eV, as in HSE06. That is also its band gap, to within 0.02 eV.", "The transition across r²SCAN's least direct gap is forbidden or nearly so: its Kane energy 2|p|²/m is under 0.01 eV. No transition at that point up to 3.0 eV higher has a mean Kane energy of 1 eV.", "Some polarisation reaches 1 per μm at 4.77 eV, but from 5.05 to 5.42 eV none does, and only at 5.69 eV do they all. By axis, it is first reached at 4.78 eV along a, 4.84 eV along b and 4.84 eV along c. In between, the strongest absorption falls back to 0.00 per μm, at 5.24 eV.", "Up to 12 eV, the mean ε₂, smoothed by 0.1 eV, has peaks of 0.60 at 6.2 eV, 0.79 at 7.4 eV and 1.1 at 8.5 eV.", "The shift exceeds the gap that it corrects, so the strength of the absorption near the edge is uncertain. Where that absorption is strong, the index is uncertain too, even at long wavelengths. In a magnet one shift for all transitions is crude, and those within an ion's own shell, which colour many such crystals, are missing.", "A weaker band lies below the main absorption, and the onset at 1 per μm may be either's.", "The remaining notes are on the crystal's structure and ground state.", "Without a U, the gap in r²SCAN of a compound with moments on an open d shell can be several times too narrow."]}, "run_times": {"this_property": ["HSE06 single point with band energies (14 atoms, 45 k-points, bands at 7 k-points, spin-polarised): 29 s on 16 vCPUs (AMD EPYC).", "r²SCAN single point with independent-particle optics (14 atoms, 250 k-points, 106 bands, k·p interpolation between the k-points, spin-polarised): 45 s on 16 vCPUs (AMD EPYC).", "r²SCAN single point with independent-particle optics (14 atoms, 250 k-points, 1 k-point for the optics, 19 empty bands, spin-polarised): 18 s on 16 vCPUs (AMD EPYC).", "Together these used 25 vCPU-minutes."]}}